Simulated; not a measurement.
{"formula": "Ag2SnSe2S", "space_group": "Cmc2_1", "property": "electric field gradients and quadrupole couplings", "method": {"name": "r²SCAN+rVV10", "program": "dft", "known_error": "In our tests on 74 crystals, 83 quadrupole couplings of various elements lay typically 10% from the measured ones, and within 25% four times in five, though small ones can be far off."}, "notes": ["The gradients are for atoms at rest. Vzz is the tensor's principal value of largest size. A coupling is the size of eQVzz/h, for the isotope's tabulated quadrupole moment Q (Stone, IAEA, INDC(NDS)-0833, 2021).", "Spin–orbit coupling is left out, which can move the gradients at and beside Sn. In our tests it moved some heavy elements' by next to nothing, and Bi's in Bi₂Se₃ by over half.", "The remaining notes are on the crystal's structure and ground state.", "The ground state's two gaps alone don't show whether spin–orbit coupling has inverted the bands.", "r²SCAN+rVV10 puts Cu's and Ag's filled d levels too high, so such a compound's gap is typically 0.6 to 1.1 eV too narrow, and can close."], "structure": {"cell": {"a": 12.503, "b": 7.321, "c": 6.826}, "sites": [["Ag", "8b", 0.1468, 0.1588, 0], ["Sn", "4a", 0, 0.3321, 0.4787], ["Se", "8b", 0.1698, 0.179, 0.3802], ["S", "4a", 0, 0.3509, 0.8475]], "relaxed_in": "r²SCAN+rVV10", "starting_structure": "a calculated one from the Alexandria database"}, "values": {"sites": {"Ag": {"Vzz_1e21_V_per_m2": 4.44, "asymmetry": 0.53}, "Sn": {"Vzz_1e21_V_per_m2": -14.4, "asymmetry": 0.54}, "Se": {"Vzz_1e21_V_per_m2": 30.5, "asymmetry": 0.01}, "S": {"Vzz_1e21_V_per_m2": -11.8, "asymmetry": 0.66, "Vzz_axis": "along a", "isotope": "33S", "quadrupole_coupling_size_MHz": 19.8, "highest_NQR_line_MHz": 10.6}}}, "ground_state": {"method": "r²SCAN+rVV10", "program": "dft", "energy_above_hull_meV_per_atom": 39, "magnetic_order": "none"}, "notes_on_the_results": {"notes": ["By Löwdin's projections, S's p orbital along the axis of Vzz holds 1.79 electrons, and the two across it 1.46 each on average. These counts move charge from anions to cations, so they compare only between sites with like neighbours, and to about 0.03 electron. They can explain a change of tens of percent in a gradient, but no smaller one."]}, "run_times": {"this_property": ["r²SCAN+rVV10 single point with electric field gradients (12 atoms, 120 k-points): 51 s on 4 vCPUs (Intel Xeon).", "r²SCAN+rVV10 single point (12 atoms, 120 k-points): 67 s on 4 vCPUs (Intel Xeon).", "Together these used 7.9 vCPU-minutes."]}}